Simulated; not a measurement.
{"material": "amorphous SiO₂/largely crystalline HfO₂ with an oxide layer of 75% Sn and 25% Mo", "family": "dipole layers between amorphous silica and largely crystalline hafnia", "design": {"dopant": "Sn", "codopant": "Mo", "share": 25}, "added_cations_1e14_per_cm2": {"Mo": 1.81, "Sn": 5.44}, "method": "Learned potentials made this structure. NEP89 quenched the two films, and PET-MAD relaxed them, and then, with every mass set to 25 u, melted the middle of the stack at 5000 K, held it at 3200 K for 4.5 ps, cooled it to 1400 K in 9 ps and then to 100 K, and relaxed it. r²SCAN at 500 eV (PAW, Γ point, dipole correction) then relaxed it for up to 12 steps, towards 0.12 eV/Å. Atoms tagged 0 stayed where the potentials put them, and those tagged 2 moved as one body. The undoped stacks' and crystalline oxides' values were calculated beforehand in the DFT code, with the same PAW files. A threshold shift is the vacuum step of a blank, which is the same stack with a layer of HfO₂, less this stack's.", "check_against_measurements": "This method missed its check: for six elements, differences between mean shifts were 0.32 V off, where 0.25 was allowed and predicting no change gives 0.44. That supports a large change's direction, and not its size. The other quantities are unchecked. No measured shift was compared for Mo. No measured shift was compared for Sn.", "limits": "There is no silicon channel, gate metal or fixed charge, and the layer was put at the interface by hand. The potentials have no explicit long-range electrostatics. PET-MAD's energies favour large dipoles more than r²SCAN's do, so it probably exaggerates differences between layers. The slab's free faces can set its gap. The melt's height is fixed by an assumed volume for each oxide, which the added thickness mostly repeats.", "note": "This is one small glass. Its step scatters from glass to glass by 0.6 to 1.2 V, depending on the layer, so only the mean of many is a prediction. A state's shares are as the DFT code divides it among the atoms, and another division would give other shares.", "zero_of_the_shifts": "The blank only adds HfO₂ to HfO₂, which should shift nothing, yet its vacuum step lies 0.26 ± 0.05 V from that of the stack with no layer, for an unknown cause. So the zero of these shifts is unsure by about that much, and those from the blank were mostly more negative than the measured ones. This layer's mean shift is negative from the blank and positive from the stack with no layer, so the calculation doesn't show which way it moves a threshold.", "threshold_shift_of_all_cells_V": {"mean": -0.128, "standard_error": 0.074, "cells": 120, "mean_from_the_stack_with_no_layer": 0.146}, "r2SCAN": {"vacuum_step_hafnia_less_silica_eV": -1.379, "slab_gap_eV": 2.566, "highest_filled_state_shares": {"Si": 0.0, "O": 0.94, "Hf": 0.06, "Sn": 0.0, "Mo": 0.0}, "lowest_empty_state_shares": {"Si": 0.03, "O": 0.54, "Hf": 0.03, "Sn": 0.29, "Mo": 0.11}, "threshold_shift_V": -0.643, "largest_force_left_eV_per_angstrom": 0.086, "dopants": {"Mo": {"effective_coordination_number": 4.0, "oxygen_bond_angstrom": 1.791, "share_of_its_oxygens_on_Si": 0.0, "share_of_its_oxygens_on_Hf": 0.75}, "Sn": {"effective_coordination_number": 4.88, "oxygen_bond_angstrom": 2.024, "share_of_its_oxygens_on_Si": 0.5, "share_of_its_oxygens_on_Hf": 0.42}}, "Si_O_Si_bridges": 42, "oxygens_on_one_Si": 12, "O_O_bonds": 0}, "structure_from_the_learned_potentials": {"cell_angstrom": [10.5, 10.5, 30.0], "elements": "Si O Si O Si O Si Si O O O Si O Si O O O Si O O O O Si O Si O O O O Si O O O O O O Si Si Si Si Si O O O O O Si O O O O O O O O O Si O O O Si Si O O O Si O Si O O Si Si O O Hf Hf O O Hf O Hf O O O O Hf Hf O Hf O Hf O O Hf O O O O O Hf O Hf O O O O Hf O O O O Hf O O Hf O O Hf Hf O O Hf O Hf Hf O Hf O O O Hf O O O Hf O O O O O O Hf Hf O O O Sn Sn Mo Mo O O Sn O Sn O O O O O Sn O O Sn O O O O O O", "tags": "01010000111111011111110110011001001011101000011110000010000101001101001012122112212112211222111221112121111122121111221112221212122122122212122211111111111111111111111111", "positions_angstrom": [[3.743, 9.258, 7.455], [6.481, 3.16, 12.611], [0.996, 9.025, 6.613], [4.58, 5.736, 15.973], [5.669, 6.847, 7.621], [3.729, 0.395, 7.668], [1.188, 6.043, 6.294], [9.689, 3.949, 6.063], [4.246, 9.598, 11.578], [2.582, 7.739, 12.344], [0.756, 2.821, 11.97], [8.747, 1.029, 9.518], [1.204, 7.278, 10.23], [1.436, 3.904, 11.012], [6.398, 7.084, 9.046], [6.924, 1.035, 20.724], [4.931, 4.207, 10.877], [4.332, 10.364, 17.354], [0.294, 4.426, 9.989], [8.929, 10.007, 10.081], [5.724, 5.557, 13.125], [7.15, 6.887, 18.981], [3.985, 4.706, 6.415], [10.038, 0.887, 13.134], [5.353, 0.235, 11.946], [5.349, 4.508, 5.49], [6.988, 3.467, 7.323], [9.017, 1.959, 10.837], [4.761, 1.555, 11.194], [10.188, 5.199, 8.728], [9.614, 4.097, 7.69], [8.812, 9.172, 12.727], [8.946, 6.193, 9.013], [3.477, 3.138, 6.654], [1.841, 5.255, 11.847], [4.702, 2.614, 8.736], [6.132, 4.578, 11.909], [9.351, 7.842, 13.528], [4.294, 2.844, 10.3], [4.295, 1.884, 7.351], [9.776, 2.252, 12.284], [2.595, 9.152, 6.306], [4.532, 5.652, 7.666], [8.241, 4.316, 5.357], [0.747, 9.041, 8.224], [2.686, 3.144, 10.328], [1.345, 6.782, 11.787], [7.938, 7.737, 10.915], [10.498, 7.073, 12.643], [8.18, 1.117, 6.319], [0.695, 7.567, 5.947], [9.844, 1.242, 8.328], [0.072, 10.287, 6.125], [0.232, 5.026, 5.476], [1.732, 9.713, 10.73], [2.716, 5.594, 5.89], [6.854, 4.629, 6.172], [5.634, 1.477, 6.539], [7.288, 1.22, 8.73], [9.03, 3.301, 13.239], [9.772, 1.103, 6.677], [8.089, 9.287, 11.261], [5.046, 8.304, 7.118], [3.22, 8.6, 8.848], [7.261, 5.242, 10.902], [7.628, 6.497, 9.947], [6.85, 6.189, 6.682], [1.699, 8.642, 9.47], [0.929, 5.877, 7.905], [10.278, 2.436, 5.879], [2.714, 9.391, 11.974], [7.044, 1.832, 7.234], [1.873, 5.914, 17.467], [3.047, 3.09, 22.63], [5.579, 6.476, 20.282], [1.798, 6.582, 24.216], [5.902, 4.836, 24.64], [3.782, 4.068, 18.284], [3.575, 3.064, 20.287], [0.652, 4.832, 24.643], [1.799, 3.084, 24.216], [9.49, 7.897, 17.945], [8.297, 3.083, 22.631], [2.436, 3.562, 16.037], [3.592, 1.252, 17.15], [9.71, 8.332, 23.112], [7.049, 3.084, 24.217], [3.907, 6.624, 19.235], [2.489, 6.292, 20.564], [0.654, 8.332, 24.637], [4.461, 8.336, 23.112], [5.576, 10.086, 22.827], [4.266, 4.988, 21.057], [5.302, 10.149, 20.485], [9.439, 1.888, 20.595], [0.654, 1.334, 24.639], [8.296, 6.587, 22.63], [1.933, 2.197, 19.246], [2.001, 7.16, 15.194], [8.868, 6.274, 20.16], [3.095, 4.837, 24.588], [9.075, 4.203, 16.908], [0.324, 6.58, 22.827], [10.03, 5.651, 16.032], [4.923, 8.24, 21.086], [0.169, 10.262, 19.735], [8.617, 10.413, 20.321], [2.092, 8.452, 20.614], [0.327, 3.084, 22.826], [3.045, 10.083, 22.629], [10.12, 8.562, 14.863], [9.711, 4.832, 23.113], [7.392, 4.718, 15.579], [9.692, 4.675, 21.083], [7.301, 3.061, 20.4], [8.033, 10.32, 15.542], [8.346, 1.338, 24.588], [1.798, 10.082, 24.214], [7.512, 1.419, 17.055], [0.53, 6.684, 19.855], [4.185, 1.264, 21.038], [9.712, 1.335, 23.113], [5.903, 1.334, 24.642], [7.047, 6.585, 24.215], [7.632, 8.58, 17.906], [3.096, 8.334, 24.587], [0.49, 7.258, 16.492], [3.095, 1.336, 24.582], [9.389, 4.941, 18.729], [8.343, 4.835, 24.585], [4.461, 4.835, 23.113], [0.139, 3.071, 17.694], [8.346, 8.335, 24.588], [8.295, 10.086, 22.631], [0.16, 3.39, 19.752], [5.575, 3.085, 22.828], [3.046, 6.585, 22.63], [5.904, 8.337, 24.639], [5.57, 0.326, 13.559], [0.322, 10.083, 22.827], [6.978, 9.247, 19.753], [4.463, 1.334, 23.111], [7.049, 10.084, 24.218], [5.575, 6.586, 22.825], [6.748, 7.934, 16.178], [7.116, 5.103, 20.691], [3.256, 8.385, 14.494], [6.123, 9.652, 15.072], [3.234, 4.933, 16.889], [0.721, 8.591, 19.526], [9.412, 8.364, 20.77], [6.281, 2.035, 15.595], [9.908, 0.175, 14.92], [1.822, 4.401, 20.406], [1.746, 1.943, 17.213], [5.202, 8.041, 14.109], [7.808, 2.911, 18.356], [0.87, 0.505, 16.157], [4.092, 9.414, 16.028], [4.227, 9.818, 18.847], [6.381, 6.366, 14.811], [1.458, 8.568, 17.905], [8.114, 6.956, 13.951], [7.392, 3.072, 14.342], [8.888, 2.359, 15.83], [6.745, 10.176, 11.341], [8.472, 0.017, 18.255], [2.456, 9.934, 13.483], [5.495, 3.05, 19.783], [6.007, 10.397, 17.118]]}, "structure_after_r2SCAN": {"cell_angstrom": [10.5, 10.5, 30.0], "elements": "Si O Si O Si O Si Si O O O Si O Si O O O Si O O O O Si O Si O O O O Si O O O O O O Si Si Si Si Si O O O O O Si O O O O O O O O O Si O O O Si Si O O O Si O Si O O Si Si O O Hf Hf O O Hf O Hf O O O O Hf Hf O Hf O Hf O O Hf O O O O O Hf O Hf O O O O Hf O O O O Hf O O Hf O O Hf Hf O O Hf O Hf Hf O Hf O O O Hf O O O Hf O O O O O O Hf Hf O O O Sn Sn Mo Mo O O Sn O Sn O O O O O Sn O O Sn O O O O O O", "tags": "01010000111111011111110110011001001011101000011110000010000101001101001012122112212112211222111221112121111122121111221112221212122122122212122211111111111111111111111111", "positions_angstrom": [[3.743, 9.258, 7.455], [6.528, 3.192, 12.431], [0.996, 9.025, 6.613], [4.642, 5.991, 15.713], [5.669, 6.847, 7.621], [3.729, 0.395, 7.668], [1.188, 6.043, 6.294], [9.689, 3.949, 6.063], [4.266, 9.695, 11.464], [2.671, 7.802, 12.243], [0.8, 2.856, 11.945], [8.748, 1.068, 9.507], [1.21, 7.305, 10.207], [1.446, 3.983, 11.018], [6.398, 7.084, 9.046], [7.065, 1.337, 20.36], [4.924, 4.316, 10.787], [4.382, 10.563, 17.118], [0.282, 4.475, 10.015], [8.964, 10.06, 10.077], [5.785, 5.584, 13.045], [7.282, 7.194, 18.672], [3.985, 4.706, 6.415], [9.934, 1.0, 13.066], [5.355, 0.34, 11.842], [5.349, 4.508, 5.49], [6.988, 3.467, 7.323], [9.021, 2.057, 10.772], [4.721, 1.67, 11.173], [10.188, 5.199, 8.728], [9.614, 4.097, 7.69], [8.735, 9.287, 12.697], [8.946, 6.193, 9.013], [3.477, 3.138, 6.654], [1.825, 5.324, 11.876], [4.702, 2.614, 8.736], [6.151, 4.631, 11.796], [9.395, 8.008, 13.477], [4.276, 2.939, 10.261], [4.295, 1.884, 7.351], [9.784, 2.364, 12.203], [2.595, 9.152, 6.306], [4.532, 5.652, 7.666], [8.241, 4.316, 5.357], [0.747, 9.041, 8.224], [2.683, 3.261, 10.282], [1.383, 6.866, 11.769], [7.941, 7.8, 10.879], [10.564, 7.266, 12.608], [8.18, 1.117, 6.319], [0.695, 7.567, 5.947], [9.844, 1.242, 8.328], [0.072, 10.287, 6.125], [0.232, 5.026, 5.476], [1.725, 9.767, 10.684], [2.716, 5.594, 5.89], [6.854, 4.629, 6.172], [5.634, 1.477, 6.539], [7.288, 1.22, 8.73], [9.08, 3.494, 13.108], [9.772, 1.103, 6.677], [8.067, 9.354, 11.212], [5.046, 8.304, 7.118], [3.22, 8.6, 8.848], [7.307, 5.277, 10.848], [7.649, 6.547, 9.925], [6.85, 6.189, 6.682], [1.701, 8.665, 9.458], [0.929, 5.877, 7.905], [10.278, 2.436, 5.879], [2.748, 9.466, 11.893], [7.044, 1.832, 7.234], [1.907, 6.062, 17.302], [3.18, 3.399, 22.288], [5.711, 6.773, 19.937], [1.931, 6.891, 23.875], [6.034, 5.145, 24.299], [3.886, 4.288, 17.972], [3.712, 3.358, 19.99], [0.784, 5.142, 24.301], [1.931, 3.393, 23.875], [9.601, 8.141, 17.718], [8.429, 3.392, 22.289], [2.517, 3.8, 15.758], [3.691, 1.456, 16.794], [9.843, 8.641, 22.771], [7.181, 3.394, 23.875], [4.044, 6.891, 18.865], [2.627, 6.592, 20.22], [0.787, 8.642, 24.295], [4.593, 8.645, 22.77], [5.708, 10.395, 22.485], [4.386, 5.299, 20.722], [5.444, 10.444, 20.18], [9.616, 2.145, 20.348], [0.786, 1.644, 24.298], [8.428, 6.896, 22.288], [2.076, 2.457, 18.975], [2.093, 7.206, 15.012], [9.002, 6.586, 19.805], [3.227, 5.147, 24.247], [9.204, 4.383, 16.638], [0.457, 6.89, 22.485], [10.113, 5.843, 15.736], [5.054, 8.527, 20.742], [0.302, 10.542, 19.353], [8.784, 10.696, 20.025], [2.239, 8.724, 20.295], [0.459, 3.394, 22.485], [3.178, 10.393, 22.287], [10.168, 8.766, 14.778], [9.844, 5.141, 22.772], [7.463, 4.854, 15.419], [9.799, 4.965, 20.74], [7.426, 3.376, 20.137], [8.048, 10.399, 15.473], [8.478, 1.647, 24.246], [1.93, 10.392, 23.872], [7.511, 1.664, 16.904], [0.656, 6.974, 19.538], [4.343, 1.569, 20.713], [9.844, 1.644, 22.771], [6.036, 1.643, 24.3], [7.18, 6.894, 23.874], [7.765, 8.887, 17.593], [3.228, 8.644, 24.245], [0.563, 7.421, 16.292], [3.228, 1.645, 24.24], [9.532, 5.23, 18.392], [8.475, 5.145, 24.243], [4.593, 5.145, 22.772], [0.276, 3.302, 17.417], [8.479, 8.644, 24.247], [8.428, 10.395, 22.29], [0.302, 3.676, 19.47], [5.707, 3.394, 22.486], [3.178, 6.894, 22.288], [6.036, 8.646, 24.298], [5.592, 0.465, 13.445], [0.455, 10.392, 22.485], [7.123, 9.542, 19.439], [4.596, 1.644, 22.769], [7.182, 10.394, 23.876], [5.707, 6.896, 22.484], [6.775, 8.092, 15.992], [7.243, 5.414, 20.365], [3.36, 8.438, 14.355], [6.168, 9.775, 14.896], [3.286, 5.173, 16.621], [0.866, 8.87, 19.204], [9.565, 8.666, 20.468], [6.326, 2.224, 15.408], [9.901, 0.431, 14.902], [1.953, 4.698, 20.084], [1.873, 2.172, 16.962], [5.289, 8.165, 13.888], [7.959, 3.19, 18.111], [0.98, 0.714, 15.974], [4.182, 9.534, 15.845], [4.242, 10.113, 18.63], [6.444, 6.508, 14.663], [1.603, 8.795, 17.58], [8.207, 7.045, 13.873], [7.424, 3.239, 14.16], [8.966, 2.417, 15.636], [6.737, 10.267, 11.231], [8.618, 0.302, 17.962], [2.509, 9.992, 13.402], [5.631, 3.379, 19.475], [6.056, 10.595, 16.935]]}, "run_times": ["melt and quench of 2 cells with the learned potential PET-MAD, 64 runs (170 atoms): 3,435 to 5,877 s each on 4 vCPUs (AMD EPYC, Intel Xeon).", "r²SCAN relaxation, 128 runs (170 atoms): 149 to 1,060 s each on 16 vCPUs (AMD EPYC, Intel Xeon).", "HSE06 single point, 3 runs (170 atoms): 478 to 799 s each on 16 vCPUs (AMD EPYC, Intel Xeon)."]}